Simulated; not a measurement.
{"material": "amorphous W₅₀Zr₅₀", "nominal_atomic_percent": {"W": 50.0, "Zr": 50.0}, "how_its_cells_were_made": "The learned potential PET-MAD-S 1.6 cooled 6 melts of about 100 atoms (starting temperature 2400 to 2700 K) at 19 to 22 K/ps, with its pressure corrected to DFT's, to 45% of their starting temperature, and then to 300 K in a few ps. VASP, in r²SCAN at one k-point, without spin, then relaxed each glass's atoms and volume at 0 K. So fast a quench leaves more disorder than a real glass has, and the composition may really crystallise or unmix.", "cells": 6, "density": {"method": "The volume that VASP's r²SCAN gave after the learned potential's quench.", "known_error": "Against 31 measured amorphous metals it was 3% high on average, and its root-mean-square error in a change was 9%.", "g_per_cm3": 11.6}, "resistivity": {"method": "Calculated by the Kubo–Greenwood formula, in r²SCAN without spin, by our plane-wave PAW DFT code, at 500 eV on a shifted 3×3×3 mesh. The formula's delta function is broadened to a half-width of 0.1 eV at 1/e of its height. The cells' conductivities are averaged over the axes and then over the cells. The structure is VASP's relaxed one, with no thermal motion, so the temperature enters only by the Fermi function. Spin–orbit coupling, localisation beyond the cell, and a real sample's impurities, voids and surfaces are left out.", "known_error": "It narrowly missed our bar on 93 measured amorphous metals with under 40% of Mn, Fe and Co. It was about 10% low on average, and the root-mean-square error of the logarithm was 26% (32% among films), against 53% for one constant. By a split made afterwards, the 71 that are based on transition metals give 21% against 28%, with 83% of clearly different pairs in the right order, where our bar is 85%. All ten that measure over 300 µΩ cm came out at 0.4 to 0.7 of that. Only one of the 93 held nitrogen, and none was a boride or phosphide of an early transition metal.", "numerical_tests": "In tests on other cells, a 4×4×4 mesh moved seven resistivities by −2 to +7%. In PBEsol, 200 atoms moved three glasses' by about 1%, and raised a better conductor's by 19%. Our own sum on VASP's matrix elements agreed within 3% in three cells, in r²SCAN and PBEsol.", "cautions": ["Some of these results are doubtful; see the notes after them."], "at_300_k_microohm_cm": 151.0, "its_standard_error_over_the_cells": 2.0, "by_cell_microohm_cm": {"1": 143.0, "2": 155.0, "3": 157.0, "4": 155.0, "5": 148.0, "6": 151.0}, "at_other_broadenings_microohm_cm": {"0.05 eV": 155.0, "0.2 eV": 147.0, "0.4 eV": 139.0}, "notes_on_the_results": {"cautions": ["In cells 4 and 6, the program found no broadening at which the conductivity is level at 300 K.", "Among the checked alloys that were calculated at 100 to 200 µΩ cm, one constant did as well as this method (22%), so a small difference from another such alloy may not be real."]}}, "thermal_conductivity": {"method": "The electrons' part is from the same Kubo–Greenwood sums, in r²SCAN without spin, by our plane-wave PAW DFT code. The vibrations' part is by the harmonic theory of Allen and Feldman, in r²SCAN without spin, by our plane-wave PAW DFT code. That relaxed the atoms of cells 1 and 2 again, and found the force constants by perturbation theory, at 500 eV and Γ with the levels smeared by 0.2 eV. They were interpolated to 4×4×4 wavevectors, and the theory's delta function was given a standard deviation of 0.44 to 0.45 meV. The structure is frozen at every temperature. Anharmonicity and the long free paths of sound waves are left out.", "known_error": "It failed our check on 17 totals from laboratories, with a root-mean-square error of the logarithm of 44%, against 42% for a guess from one resistivity for all. Without one paper's three Fe–Sn films, whose values are indirect, those are 27 and 39%. By a split made afterwards, the seven non-magnetic ones, all bulk glasses of Zr or Pd, give 9 and 15%, but are too few to judge by. The electrons' part has the resistivity's error. In five non-magnetic glasses the vibrations' part was 0.4 to 0.8 of what the measured total leaves after the Wiedemann–Franz law. Only room temperature was compared.", "total_at_300_k_w_per_m_k": 5.46, "electrons_part_at_300_k_w_per_m_k": 4.92, "their_lorenz_number_v2_per_k2": 2.48e-08, "vibrations_part_at_300_k_w_per_m_k": 0.55, "total_by_temperature_w_per_m_k": {"100 K": 2.06, "150 K": 2.93, "200 K": 3.78, "250 K": 4.62, "300 K": 5.46, "400 K": 7.15, "500 K": 8.86, "600 K": 10.6}}, "thermopower": {"method": "The same Kubo–Greenwood sums, in r²SCAN without spin, by our plane-wave PAW DFT code.", "known_error": "It isn't converged in the mesh or the broadening, and halving or doubling that flipped its sign in about a third of 270 alloys. In three papers' nine glasses, eight of them based on Ca or Ga, its sign was right, and its root-mean-square error was 4 µV/K, against 6 for guessing zero. It didn't follow their changes with composition.", "at_300_k_microvolt_per_k": 1.9, "its_standard_error_over_the_cells": 1.0, "at_other_broadenings_microvolt_per_k": {"0.05 eV": 2.3, "0.2 eV": 2.3}}, "density_of_states": {"method": "Our sums over the same levels, in r²SCAN without spin, by our plane-wave PAW DFT code, each broadened by exp(−x²/s²) with s = 0.15 eV, and counting both spins.", "known_error": "It wasn't checked against measurements. A measured Sommerfeld coefficient is larger than the bare one, by the electrons' coupling to vibrations and spins.", "at_the_fermi_level_per_ev_and_atom": 0.87, "bare_sommerfeld_coefficient_mj_per_k2_and_mole_of_atoms": 2.1, "by_depth_below_the_fermi_level_per_ev_and_atom": {"0.5 eV": 1.07, "1 eV": 1.24, "1.5 eV": 1.3, "2 eV": 1.26, "2.5 eV": 1.02, "3 eV": 0.82, "3.5 eV": 0.91, "4 eV": 0.72, "4.5 eV": 0.46, "5 eV": 0.26, "5.5 eV": 0.15, "6 eV": 0.13, "6.5 eV": 0.09, "7 eV": 0.06, "7.5 eV": 0.04, "8 eV": 0.0}}, "thermodynamics": {"method": "Our harmonic sums over the modes of cells 1 and 2, in r²SCAN without spin, by our plane-wave PAW DFT code, at constant volume and with no part for electrons or spins.", "known_error": "They weren't checked against measurements. They leave out anharmonicity, expansion, the glass transition and the configurational entropy.", "heat_capacity_j_per_g_k": {"100 K": 0.132, "150 K": 0.156, "200 K": 0.166, "250 K": 0.171, "300 K": 0.174, "400 K": 0.177, "500 K": 0.179, "600 K": 0.18}, "vibrational_entropy_at_300_k_j_per_k_and_mole_of_atoms": 38.6, "zero_point_energy_mev_per_atom": 25.1}, "run_times": ["r²SCAN ground state and Kubo–Greenwood sums in our DFT code, 6 runs (100 atoms): 330 to 437 s each on 16 vCPUs (AMD EPYC).", "r²SCAN relaxation, perturbation theory and Allen–Feldman sums in our DFT code, 2 runs (100 atoms): 3,660 to 3,751 s each on 16 vCPUs (AMD EPYC)."]}